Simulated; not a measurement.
{"formula": "CuMg14FeO16", "space_group": "P4/mmm", "property": "orbital make-up of the electronic states", "method": {"name": "r²SCAN+U (U = 2.5 eV on Fe), with Löwdin's projections of the states", "program": "our DFT code", "known_error": "In our tests on eleven compounds of Cr to Ni, VASP's U, which acts on other orbitals than our DFT code's, gave the d states 1 to 9 points more of the valence edge, in one made the lowest empty state another band's, and moved the d states' centre up by up to 0.4 eV and the anion's p down by up to 0.6 in the five where those were compared, while another choice of orbitals often changes a share by 10 to 60% of itself."}, "notes": ["Our DFT code projects the states on free atoms' orbitals, made orthogonal by Löwdin's method, and our own script averages over energy, so counts and shares are approximate.", "A shell's centre is the mean energy of the middle 80% of its filled states, over all its element's atoms, and its marks are the means around their 10% and 90% points. Its count includes its share of the bonds, so a formally empty shell has one too.", "What a shell has below the lowest energy that is counted, as in the 2s bands of N, O and F, is left out, so its count can be short.", "Energies are from the Fermi level, and states are counted down to −12 eV. A shell may have gaps between its marks, so its centre is a mean and needn't be a level. Weight in a distant band can pull a mark far out, and the centre too.", "The U lowers the filled states of the shell that it acts on and raises the empty ones, so these figures depend on its size.", "Densities of states are of both spins, and are converged to about 5%, except beside narrow peaks and in dips. Those at the Fermi level are averaged over about 0.1 eV, so beside a steep edge they take in its tail.", "The rest of the states lies in shells that aren't named, such as most elements' outer s, or in no orbital, as between the atoms. Most metals' empty p shells aren't projected on, so their neighbours' counts and shares take in part of that weight.", "The remaining notes are on the crystal's structure and ground state.", "r²SCAN binds monovalent Cu in oxides too weakly against divalent Cu and the metal, by about 0.1 eV for each Cu atom in our test against measurement. So it makes Cu₂O unstable against CuO and Cu, though the real one is stable.", "r²SCAN+U can choose the wrong magnetic order, or give one to a crystal that really has none."], "caution": "The crystal's structure or ground state is in some doubt; see the notes after the results.", "values": {"filled_shells": {"Cu 3d": {"electrons_per_atom": 9.5, "centre_eV": -2.02, "lower_mark_eV": -4.7, "upper_mark_eV": -0.4}, "Fe 3d": {"electrons_per_atom": 6.0, "centre_eV": -5.15, "lower_mark_eV": -7.2, "upper_mark_eV": -1.1}, "O 2p": {"electrons_per_atom": 5.5, "centre_eV": -4.19, "lower_mark_eV": -6.2, "upper_mark_eV": -2.7}}, "states_at_the_fermi_level_per_eV_per_atom": 0.085, "mean_states_per_eV_per_atom_in_ranges_from_the_fermi_level": {"−1.5 to 0 eV": 0.1, "−0.3 to 0 eV": 0.15, "0 to 0.3 eV": 0.051, "0 to 1.5 eV": 0.021}, "shares_at_the_fermi_level_percent": {"Fe 3d": 44, "Cu 3d": 35, "O 2p": 19, "the rest": 2}, "states_at_the_fermi_level_per_eV_per_atom_of_its_element": {"Cu 3d": 0.96, "Fe 3d": 1.18, "O 2p": 0.032}}, "structure": {"cell": {"a": 8.455, "c": 4.193}, "sites": [["Cu", "1a", 0, 0, 0], ["Mg", "2f", 0, 0.5, 0], ["Mg", "4j", 0.247, 0.247, 0], ["Mg", "4m", 0.2491, 0, 0.5], ["Mg", "4o", 0.2478, 0.5, 0.5], ["Fe", "1c", 0.5, 0.5, 0], ["O", "1b", 0, 0, 0.5], ["O", "1d", 0.5, 0.5, 0.5], ["O", "2e", 0, 0.5, 0.5], ["O", "4k", 0.2502, 0.2502, 0.5], ["O", "4l", 0.2586, 0, 0], ["O", "4n", 0.2506, 0.5, 0]], "relaxed_in": "r²SCAN+U (U = 2.5 eV on Fe)", "starting_structure": "a calculated one from the Materials Project"}, "ground_state": {"method": "r²SCAN+U", "program": "our DFT code", "energy_above_hull_meV_per_atom": 39, "magnetic_order": "ferrimagnetic", "kind_of_order_is_decided_in_this_method": false}, "notes_on_the_results": {"notes": ["Within 1.5 eV of the Fermi level the density of states, per eV and atom and averaged over about 0.1 eV, is highest (0.21) at −0.15 eV. It stays above half of that from −0.28 to −0.03 eV. Within 1.5 eV of the Fermi level it is lowest (0.000) at +1.45 eV.", "The remaining notes are on the crystal's structure and ground state.", "The magnetic order is undecided, since the lowest states are too close to rank with confidence.", "The electrons with a U may settle in several states, and this is the lowest that a search found in this cell.", "The ground state's Fermi level lies about 1.0 eV below a gap of about 1.0 eV, with 1 hole between them for every 32 atoms.", "The crystal comes out as a metal with its U, which suits insulators: a U favours moments, and an order of charges or orbitals that would open a gap can be missed."]}, "run_times": {"this_property": ["Our DFT code, r²SCAN+U single point with density of states (32 atoms, 225 k-points, 1,024-point k-mesh for the density of states, spin-polarised): 2.7 min on 16 vCPUs (AMD EPYC)."]}}